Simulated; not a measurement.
{"property": "binding of a point defect to a dislocation", "host": "Ge", "host_structure": "diamond-cubic", "dislocation": "Lomer edge dislocation", "burgers_vector": "1/2⟨110⟩, 4.02 Å long", "line": "⟨110⟩", "glide_plane": "{001}", "form": "5/7 ring (rings as seen along the line)", "defect": "interstitial He", "series": ["Interstitials at the Lomer edge dislocation in Ge, by defect", "Interstitial He at the dislocations of Ge, by dislocation", "Interstitial He at the Lomer edge dislocation in diamond-cubic elements, by host"], "definition": "The defect's energy in the perfect crystal less that at its best place found at the core, each over the same cell without it, so that a positive value means attraction. The defect is defined by the atoms added and removed, and may take any shape. The main value has the Fermi level 12% of the way up each method's own gap, which is about as near to the middle as the clean cores stay neutral in HSE06, and on each side the charge that HSE06 makes stable there, among those found. The cores' own bands keep their filling.", "cell": "A periodic cell of 560 atoms, 16.1 Å long along the line, has two straight dislocations of opposite sign. Each lies 20 Å from the nearest other, and the cell was strained to cancel its mean stress, except along the line. One dislocation takes the defect.", "method": "Plane-wave PAW DFT in our DFT code, at 0 K, with no vibrations or spin–orbit coupling. Every run has a cutoff of 330 eV (the middle of its fade, and below the program's default for many elements), with our DFT code's larger frozen core for Ge, and Gaussian smearing of 0.01 eV. r²SCAN relaxed the structures, at its own lattice. The values in HSE06 and a dielectric-dependent r²SCAN hybrid (5.6% exact exchange, which is 1/ε∞ in r²SCAN) are single points on those. Each supercell's energy follows our DFT code's search for lower electronic states, magnetic ones included. The reference is a perfect supercell of 576 atoms with the same length along the line. Forces are under 0.02 eV/Å, at the k-point (¼, ¼, ¼). Charged cells have Kumagai and Oba's correction, with r²SCAN's static permittivity (a mean of 17.7), and the two cells are aligned by the potential at the atoms farthest from the cores. A charge counts only where our own test finds its carriers bound to the defect, and not spread through the cell or along a core. A carrier that only a hybrid's own relaxation would trap is missed.", "search": "At the core the learned potential PET-MAD made 96 relaxations, from unlike hollows and other places and from random leaps. At each charge of the main search another learned potential relaxed 76 starts. DFT relaxed 6 structures: the lowest of those, and at other charges its own lowest. The perfect crystal was searched likewise, with 2 in DFT.", "known_errors": "This kind of calculation missed its small check against measurements. In Si, r²SCAN binds neutral O 44% and neutral B 90% more strongly than measured, and neutral Au 53% more weakly, though measurements average over sites. A weaker check of sites, mostly against images of nitride alloys, passed with 9 of 10: in eight cases in GaN, AlN and diamond (four from one experiment) r²SCAN puts the solute on the observed side of the core, as its size alone would, and in GaN it picks the dislocation that gathers more Al, but not the one that gathers more Mg. Binding energies in other hosts, and the charge levels, are unchecked. In 15 repeats, a cell with 1.8 times the atoms changed r²SCAN's binding by 0.025 eV (3%) on average, and by up to 0.08 eV (20%) for a charged dopant in GaAs. In 5, a longer line changed it by 0.016 eV (1%) on average. In 29 random cases, two searches from different seeds, one twice as wide and neither with exchanges of atoms, gave main values within 0.05 eV in 25. For a vacancy and an interstitial in SiC they differed by 0.6 and 0.7 eV (19 and 66%). In 6 cases the energy at some charge differed by over 0.1 eV, so the other charges and the levels are less sure. On 67 bindings in 14 semiconductors, r²SCAN in VASP differed by 0.024 eV (2%) on average, and at most by 0.18 eV (43%), for Cu in InP. That leaves out five in which VASP ended in another spin state, and those in which it gave no value. In 58 tests of r²SCAN, PBEsol and RPBE on small cells, these settings gave forces within 0.5% of those at 600 eV with the default cores.", "doubts": ["Some of these results are doubtful; see the notes after them."], "charge": {"at_the_core": 0, "in_the_perfect_crystal": 0}, "binding_energy_eV": {"r²SCAN": 0.56, "HSE06": 0.54, "dielectric-dependent r²SCAN hybrid": 0.56}, "agreement": "All find attraction. They span 0.02 eV, or 4% of their mean size.", "by_charge": {"+2": {"r²SCAN at the core": "leaves holes in a band", "r²SCAN in the perfect crystal": "not calculated"}, "0": {"r²SCAN at the core": "13 Ge at 2.90–3.43 Å, 0.0 μB", "r²SCAN in the perfect crystal": "10 Ge at 2.51–2.85 Å, 0.0 μB", "binding_eV": {"r²SCAN": 0.56, "HSE06": 0.54}}, "−2": {"r²SCAN at the core": "leaves electrons in a band", "r²SCAN in the perfect crystal": "not calculated"}}, "charge_levels": {"about": "Transitions between the charges that count, in eV above the perfect crystal's valence edge, so with no shallow, hydrogen-like ones. HSE06 has only the charges that r²SCAN makes stable in or near its gap, at the core or in the crystal. The core's are given only within the window in which the clean core stays neutral, as judged by the clean array's bands and by opening a bond to trap two carriers.", "HSE06": {"crystal's_gap": 0.77, "in_the_perfect_crystal": "none found", "window": [0.05, 0.14], "at_the_core": "none found", "binding_eV_with_the_Fermi_level_at_the_window's_ends": [0.54, 0.54]}}, "by_place": {"about": "r²SCAN's binding at each unlike place that it relaxed, with the charge 0 there and in the perfect crystal. ", "columns": ["x from the core's middle (Å)", "y", "the clean site's volume (% over the crystal's)", "nearest atoms", "binding (eV)"], "rows": [[0.0, 0.0, 5.8, "13 Ge at 2.90–3.43 Å", 0.56], [0.0, -1.0, 10.2, "11 Ge at 2.78–3.41 Å", 0.53], [-2.1, -4.4, 11.5, "10 Ge at 2.58–3.06 Å", 0.2]]}, "structures_in_r²SCAN": {"about": "Of the main states. Atoms are given in Å from the guest, with z along the line, and at the core y normal to {001}. The crystal's nearest neighbours are 2.46 Å apart. An interstitial's clean site is the six nearest atoms of the clean cell. A Löwdin charge depends on its basis, and suits only a comparison of the two places.", "clean_core": {"period_ang": 4.02, "in_8.03_ang_of_line": {"rings_of_3_4_5_or_7_atoms": {"5": 4, "7": 4}, "atoms_without_their_four_usual_neighbours": {}}, "shortest_and_longest_bonds_ang": {"Ge–Ge": [2.37, 2.69]}, "least_and_greatest_bond_angle_deg": [97, 129]}, "at_the_core": {"ang_from_the_core's_middle": 0.0, "side": "level with its middle", "clean_site's_Voronoi_volume_percent_over_the_crystal's": 5.8, "electron's_potential_energy_at_the_clean_site_over_the_far_atoms'_eV": 0.07, "nearest_atoms": "13 Ge at 2.90–3.43 Å", "host_atoms_that_moved_over_0.3_bonds": 0, "Lowdin_charge_e": 0.03, "moment_added_to_the_cell_muB": 0.0, "atoms": ["He 0.00 0.00 0.00", "Ge 1.25 1.65 2.03", "Ge 1.25 1.65 -2.03", "Ge -1.25 1.65 -2.03", "Ge -1.25 1.65 2.03", "Ge -2.38 -1.67 0.01", "Ge 2.38 -1.67 0.00", "Ge 0.00 -2.97 0.00", "Ge 1.77 2.92 0.00", "Ge -1.77 2.92 0.00", "Ge -2.77 -0.23 -2.00", "Ge 2.77 -0.23 2.00", "Ge 2.77 -0.23 -2.01", "Ge -2.77 -0.24 2.01"]}, "in_the_perfect_crystal": {"nearest_atoms": "10 Ge at 2.51–2.85 Å", "host_atoms_that_moved_over_0.3_bonds": 0, "Lowdin_charge_e": 0.05, "moment_added_to_the_cell_muB": 0.0, "relaxation_volume_from_the_cell's_pressure_ang3": 4.7, "atoms": ["He 0.00 0.00 0.00", "Ge -1.18 0.84 -2.05", "Ge -1.18 0.84 2.05", "Ge 0.00 -2.51 0.00", "Ge 2.36 0.84 0.00", "Ge 2.33 -1.64 0.00", "Ge -1.16 -1.64 -2.01", "Ge 1.16 1.65 -2.01", "Ge 1.16 1.65 2.01", "Ge -1.16 -1.64 2.01", "Ge -2.33 1.65 0.00"]}}, "notes_on_the_results": {"doubts": ["In r²SCAN the clean cell would itself take up charge at that Fermi level, so the neutral line isn't the true reference there.", "Our DFT code warned of gap_may_close in HSE06 and the dielectric-dependent r²SCAN hybrid.", "So whatever happens over about 5 Å from a core may owe more to the cell than to a lone dislocation."]}, "run_times": ["r²SCAN relaxation of the host alone in the dipole's cell, with a search for lower electronic states, in our DFT code (560 atoms): 370 s on 32 vCPUs (AMD EPYC).", "a search of a defect's sites and shapes, with the learned potential PET-MAD, 2 runs (560 to 576 atoms): 274 to 491 s each on 16 vCPUs (AMD EPYC).", "r²SCAN relaxation of the defect in the dipole's cell, with a search for lower electronic states, in our DFT code, 6 runs (561 atoms): 28 to 38 s each on one H100.", "relaxations with a learned potential, and not DFT, 6 runs (561 to 577 atoms): 7 to 14 s each on one shared H100.", "HSE06 single point of the defect in the dipole's cell, with a search for lower electronic states, in our DFT code (561 atoms): 47 s on one H100.", "HSE06 single point of the host alone in the dipole's cell, with a search for lower electronic states, in our DFT code (560 atoms): 45 s on one H200.", "r²SCAN relaxation of carriers that the clean core traps, in the dipole's cell, with a search for lower electronic states, in our DFT code, 2 runs (560 atoms): 383 to 656 s each on 32 vCPUs (AMD EPYC).", "dielectric-dependent r²SCAN hybrid single point of the defect in the dipole's cell, with a search for lower electronic states, in our DFT code (561 atoms): 62 s on one H100.", "dielectric-dependent r²SCAN hybrid single point of the host alone in the dipole's cell, with a search for lower electronic states, in our DFT code (560 atoms): 55 s on one H200.", "r²SCAN relaxation of the host alone in the perfect supercell, with a search for lower electronic states, in our DFT code (576 atoms): 359 s on 32 vCPUs (AMD EPYC).", "r²SCAN relaxation of the defect in the perfect supercell, with a search for lower electronic states, in our DFT code, 2 runs (577 atoms): 28 to 33 s each on one H100.", "HSE06 single point of the defect in the perfect supercell, with a search for lower electronic states, in our DFT code (577 atoms): 49 s on one H100.", "HSE06 single point of the host alone in the perfect supercell, with a search for lower electronic states, in our DFT code (576 atoms): 46 s on one H200.", "dielectric-dependent r²SCAN hybrid single point of the defect in the perfect supercell, with a search for lower electronic states, in our DFT code (577 atoms): 69 s on one H100.", "dielectric-dependent r²SCAN hybrid single point of the host alone in the perfect supercell, with a search for lower electronic states, in our DFT code (576 atoms): 62 s on one H200."]}